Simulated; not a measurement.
{"title": "Surface group's replacement, on α-cristobalite SiO₂(101) with 4.9 NH₂ per nm²: aniline replaces a surface NH₂ with NHPh, releasing NH₃", "sort": "surface group's replacement", "process": "Steps of this sort occur in a surface's treatment before or during atomic layer deposition. These molecules and this surface are one of many combinations that were calculated for comparison, and need not be a working process.", "equation": "NH₂* + aniline → NHPh* + NH₃", "notation": "A star marks what is bound to the surface.", "surface": "α-cristobalite SiO₂(101) with 4.9 NH₂ per nm²", "molecules": ["aniline", "NH₃, ammonia"], "series": [{"series": "on several surfaces: aniline replaces a surface NH₂ with NHPh, releasing NH₃", "what_changes": "the surface", "here": "α-cristobalite SiO₂(101) with 4.9 NH₂ per nm²"}, {"series": "on α-cristobalite SiO₂(101) with 4.9 NH₂ per nm²: HY replaces a surface NH₂ with Y, releasing NH₃", "what_changes": "the molecule HY", "here": "aniline"}], "method": {"slab": "The slab was cut from the bulk crystal, with two sheets of tetrahedra. Its lowest layers are held at the bulk's places, and their cut bonds are capped with H. Its top was annealed with the learned potential PET-MAD-S 1.6, and r²SCAN+rVV10 then chose among several forms. The cell has r²SCAN+rVV10's own lattice constants. Its top sheet keeps the crystal's tilts. In r²SCAN+rVV10 another pattern of tilts is lower, by 9 meV for each NH₂. For this record DFT relaxed all but the 40 held atoms of the slab's 120 (Si₃₂N₈H₂₄O₅₆), in a periodic cell of 12.86 by 12.86 Å at 99° (1.63 nm²) that is 27.5 Å high. Any DFT that went into making the slab beforehand, as for its lattice constants, was done in our DFT code, another plane-wave PAW code.", "dft": "Plane-wave PAW DFT in VASP 6.6.1, with a cutoff of 500 eV, the Γ point alone, Gaussian smearing of 0.01 eV and a dipole correction. Each gas is one molecule in a box, at the same cutoff. The PAW datasets are VASP's C_GW_new, H_GW, N_GW_new, O_GW_new and Si, whose projectors are applied in real space on slabs. Structures were converged on r²SCAN+rVV10's own forces, to 0.03 eV/Å unless a doubt says otherwise, by our optimiser, in which a learned potential only chooses the next point. Each energy is then a single point from a fresh start, with its total moment held at a whole number. Where a closed shell on a slab had orbitals that polarise easily, or a narrow gap, a start with opposed moments was tried too, and a triplet if that won, if the gap was narrow or, in r²SCAN+rVV10, if one atom had filled and empty levels close together. A molecule with a small gap was tried at other total moments. Other methods began from r²SCAN+rVV10's moments, and on a slab kept an open shell's total. The lowest state is given, and that search can miss a lower one. The values in HSE06-D3(BJ), rev-vdW-DF2 and RPBE are such single points on r²SCAN+rVV10's structures, and not those methods' own minima or saddles. RPBE has no dispersion term, so can put a state that dispersion binds, as it does a large adsorbed molecule, far too high. Short launches in RPBE start each run, seed its spins, and print the charges of r²SCAN+rVV10's orbitals, which they then hold still. Their energies and forces, of which VASP can warn, aren't used.", "search": "Paths were searched with the potential PET-MAD (PET-MAD-S 1.6, learned from r²SCAN without spin), with D3(BJ) added. From 4 choices of reacting atoms it relaxed 219 poses with the bonds half made, tried to climb from 32 of them to saddles, and drove the bonds from 20 other starts, and found 48 paths, repeats included. The choices were of these sorts: in place of an NH₂ bonded to one Si, with the molecule's hydrogen going straight to the NH₂; in place of an NH₂ bonded to one Si, with the molecule's proton passed on by an NH₂ bonded to one Si. A second learned potential made 153 further searches for saddles and relaxed 200 poses of the adsorbed gas. 7 of the lowest paths were then tried in DFT. The record gives one that runs downhill from the gas if there is one, and otherwise the lowest, preferring those without side reactions. Each saddle has a negative curvature in DFT, and was followed down on both sides. A lower path, or another reaction altogether, may exist. Any barrier between the gas and the path's start wasn't searched for in DFT.", "clusters": "A value “on a cluster” is the slab's in HSE06-D3(BJ), plus the named method's less HSE06-D3(BJ)'s on C6H12N2O3Si, which is cut from each structure around the reacting atoms, with H on its 3 cut bonds. A gas is its own cluster. Those runs are PySCF's, all-electron and scalar-relativistic (X2C), with density fitting and no counterpoise correction. The functionals are in x2c-TZVPPall with added diffuse functions, and the VV10 and rVV10 terms are evaluated on densities that were converged without them. Whatever the cluster leaves out, such as most of a molecule's binding by dispersion, stays the hybrid's. As a test of the cut, the change from r²SCAN+rVV10 to HSE06-D3(BJ) in the barrier differs by 0.03 eV between cluster and slab, or 2% of that value. In six other cases, ωB97M-V's values on a cluster lay a mean 0.07 eV (6%) from its values on the whole slab in our DFT code, mostly binding more, and 0.19 eV (25%) for one adsorption.", "zero_point_terms": "They are harmonic, from the vibrations of 11 atoms at and around the reacting bonds, with all the others held. Each is for r²SCAN+rVV10's own states, and needn't suit a method whose value is between others. None is given for a value whose free molecule isn't wholly among those atoms. DFT's are from central differences of 0.03 Å, which soften the turning of an X–H, so that a free H₂'s or HF's reads up to about 200i cm⁻¹. "}, "known_errors": ["This sort of step hasn't been checked against measurements. Where 17 of our saddles' energies from the gas were set against experiments, mostly for small molecules on silicon and metals, r²SCAN+rVV10 was off by 0.38 eV on average (70% of their mean size), and too low in 16. On the same structures the error was 0.30 eV (55%) in rev-vdW-DF2, 0.28 eV (51%) in RPBE. These checks, and any counts of repeated searches, are from calculations in our DFT code, another code. On our DFT code's structures for 81 cases, VASP's barriers and energies differed from that code's by a mean 0.016 eV in r²SCAN+rVV10 (1.4% of their mean size), by 0.009 eV or less in HSE06-D3(BJ) and RPBE (under 1%), and by 0.031 eV in rev-vdW-DF2 (3%). In the 38 quickest of 64 cases that were repeated whole, r²SCAN+rVV10's values differed by a median 0.013 eV (1%). But three of those searches ended with another path or site, and had values up to fourfold, or 1.5 eV, apart.", "In 97 random steps of this kind, searched with one potential, a second search with twice the tries found a path more than 0.1 eV lower, or one with no barrier, in 16, where barriers averaged 0.9 eV. Three slower ones hadn't ended, and neither search can find a mechanism that wasn't among its routes.", "In our DFT code, a finer k-mesh moved barriers and reaction energies by under 0.01 eV on average (under 1%), and by 0.17 eV at most.", "Energies are electronic ones, extrapolated to no smearing, with no zero-point, thermal or entropy terms and no spin–orbit coupling. They hold for this slab and coverage, and the slab's size wasn't varied for this case."], "reacting_bonds": {"site_and_mechanism": "in place of an NH₂ bonded to one Si, with the molecule's hydrogen going straight to the NH₂", "bonds_to_form": ["H128–N112", "Si84–N121"], "bonds_to_break": ["N121–H128"], "bonds_free_to_break_or_stay": ["Si84–N112"]}, "outcome": "Two saddles were found on the path.", "values": [{"quantity": "barrier", "definition": "The energy of saddle 1 less that of the adsorbed complex. It's the path's largest rise from a minimum to a later saddle. The path itself starts 0.09 eV above the latter, and no barrier between those two was calculated.", "eV": {"r²SCAN+rVV10": 1.55, "HSE06-D3(BJ)": 1.58, "rev-vdW-DF2": 1.47, "RPBE": 1.69, "ωB97M-V on a cluster": 1.69}, "agreement": "The slab's 3 methods with dispersion span 0.11 eV, or 7% of r²SCAN+rVV10's value.", "zero_point_term_to_add_eV": {"r²SCAN+rVV10": -0.08}}, {"quantity": "saddle's energy from the gas", "definition": "The energy of saddle 1 less that of the reactants apart. It's negative where the saddle lies below the gas's level.", "eV": {"r²SCAN+rVV10": 0.79, "HSE06-D3(BJ)": 0.8, "rev-vdW-DF2": 0.79, "RPBE": 1.76, "ωB97M-V on a cluster": 0.92}, "agreement": "The slab's 3 methods with dispersion agree on the sign, and span 0.01 eV, or 1% of r²SCAN+rVV10's value. RPBE, without dispersion, has the same sign as r²SCAN+rVV10."}, {"quantity": "reverse barrier", "definition": "The energy of saddle 1 less that of the path's end. It's the largest such rise on the way back from the path's end.", "eV": {"r²SCAN+rVV10": 1.5, "HSE06-D3(BJ)": 1.57, "rev-vdW-DF2": 1.43, "RPBE": 1.65, "ωB97M-V on a cluster": 1.66}, "agreement": "The slab's 3 methods with dispersion span 0.14 eV, or 9% of r²SCAN+rVV10's value.", "zero_point_term_to_add_eV": {"r²SCAN+rVV10": -0.06}}, {"quantity": "largest rise", "definition": "Each method's own largest rise from one state to a later one, between the reactants and the products, among the states that it calculated. In r²SCAN+rVV10 it's from the adsorbed complex to saddle 1.", "eV": {"r²SCAN+rVV10": 1.55, "HSE06-D3(BJ)": 1.58, "rev-vdW-DF2": 1.47, "RPBE": 1.76, "ωB97M-V on a cluster": 1.69}, "agreement": "The slab's 3 methods with dispersion span 0.11 eV, or 7% of r²SCAN+rVV10's value.", "zero_point_term_to_add_eV": {"r²SCAN+rVV10": -0.08}}, {"quantity": "adsorption energy", "definition": "The energy of the adsorbed complex less that of the reactants apart. It's negative where the gas binds, before it reacts. Only places near the reacting sites were searched.", "eV": {"r²SCAN+rVV10": -0.76, "HSE06-D3(BJ)": -0.78, "rev-vdW-DF2": -0.68, "RPBE": 0.07, "ωB97M-V on a cluster": -0.76}, "agreement": "The slab's 3 methods with dispersion agree on the sign, and span 0.10 eV, or 13% of r²SCAN+rVV10's value. RPBE, without dispersion, has the opposite sign to r²SCAN+rVV10."}, {"quantity": "reaction energy", "definition": "The energy of the products apart less that of the reactants apart. It's negative where the step releases energy. The surface after was relaxed from this path's end, and may not be in its lowest form.", "eV": {"r²SCAN+rVV10": -0.26, "HSE06-D3(BJ)": -0.32, "rev-vdW-DF2": -0.22, "RPBE": 0.19, "ωB97M-V on a cluster": -0.31}, "agreement": "The slab's 3 methods with dispersion agree on the sign, and span 0.10 eV, or 38% of r²SCAN+rVV10's value. RPBE, without dispersion, has the opposite sign to r²SCAN+rVV10."}, {"quantity": "reaction energy before anything leaves", "definition": "The energy of the path's end less that of the reactants apart.", "eV": {"r²SCAN+rVV10": -0.7, "HSE06-D3(BJ)": -0.76, "rev-vdW-DF2": -0.64, "RPBE": 0.11, "ωB97M-V on a cluster": -0.74}, "agreement": "The slab's 3 methods with dispersion agree on the sign, and span 0.12 eV, or 17% of r²SCAN+rVV10's value. RPBE, without dispersion, has the opposite sign to r²SCAN+rVV10."}, {"quantity": "desorption energy of what leaves", "definition": "The energy of the products apart less that of the path's end. It includes the surface's relaxation afterwards, and no barrier to it was searched for.", "eV": {"r²SCAN+rVV10": 0.44, "HSE06-D3(BJ)": 0.44, "rev-vdW-DF2": 0.42, "RPBE": 0.08, "ωB97M-V on a cluster": 0.43}, "agreement": "The slab's 3 methods with dispersion agree on the sign, and span 0.02 eV, or 5% of r²SCAN+rVV10's value. RPBE, without dispersion, has the same sign as r²SCAN+rVV10.", "zero_point_term_to_add_eV": {"r²SCAN+rVV10": -0.07}}], "rate_constants": {"about": "log₁₀ of rates in s⁻¹ over one saddle at one site, by harmonic transition-state theory. Each takes its method's energies, and r²SCAN+rVV10's quantum vibrations of the atoms that the zero-point terms cover, with those under 50 cm⁻¹ raised to that. The spread is that of the methods with dispersion. It isn't the whole error, since tunnelling, other paths, anharmonic motion and the other atoms' entropy are left out. None is given where a barrier is too low for the theory, or from a molecule that the method binds by under 3kT. They haven't been checked against measurements, and aren't rates of growth or etching.", "tables": [{"of": "From the adsorbed complex over saddle 1. The molecule can desorb instead, so this doesn't rank gases by how readily they react.", "rates": [{"celsius": 100, "log10_per_second": {"r²SCAN+rVV10": -7.4, "HSE06-D3(BJ)": -7.9, "rev-vdW-DF2": -6.4, "RPBE": null, "ωB97M-V on a cluster": -9.3}, "spread_in_decades": 2.9}, {"celsius": 200, "log10_per_second": {"r²SCAN+rVV10": -3.3, "HSE06-D3(BJ)": -3.6, "rev-vdW-DF2": -2.5, "RPBE": null, "ωB97M-V on a cluster": -4.7}, "spread_in_decades": 2.2}, {"celsius": 300, "log10_per_second": {"r²SCAN+rVV10": -0.6, "HSE06-D3(BJ)": -0.8, "rev-vdW-DF2": 0.1, "RPBE": null, "ωB97M-V on a cluster": -1.8}, "spread_in_decades": 1.9}, {"celsius": 400, "log10_per_second": {"r²SCAN+rVV10": 1.3, "HSE06-D3(BJ)": 1.1, "rev-vdW-DF2": 1.9, "RPBE": null, "ωB97M-V on a cluster": 0.3}, "spread_in_decades": 1.6}]}, {"of": "Backwards from the path's end over saddle 1. The molecule can desorb instead, so this doesn't rank gases by how readily they react.", "rates": [{"celsius": 100, "log10_per_second": {"r²SCAN+rVV10": -7.8, "HSE06-D3(BJ)": -8.7, "rev-vdW-DF2": -6.8, "RPBE": null, "ωB97M-V on a cluster": -10.0}, "spread_in_decades": 3.2}, {"celsius": 200, "log10_per_second": {"r²SCAN+rVV10": -3.8, "HSE06-D3(BJ)": -4.5, "rev-vdW-DF2": -3.0, "RPBE": null, "ωB97M-V on a cluster": -5.5}, "spread_in_decades": 2.5}, {"celsius": 300, "log10_per_second": {"r²SCAN+rVV10": -1.2, "HSE06-D3(BJ)": -1.8, "rev-vdW-DF2": -0.5, "RPBE": null, "ωB97M-V on a cluster": -2.6}, "spread_in_decades": 2.1}, {"celsius": 400, "log10_per_second": {"r²SCAN+rVV10": 0.7, "HSE06-D3(BJ)": 0.1, "rev-vdW-DF2": 1.2, "RPBE": null, "ωB97M-V on a cluster": -0.6}, "spread_in_decades": 1.8}]}]}, "notes": ["Where two minima follow each other on the path, the saddle between them wasn't located. They can differ in conformation or in bonding.", "A separate search over sites and conformers found no product of this equation alone that lies more than 0.05 eV below this path's.", "HSE06-D3(BJ)'s exact exchange is on VASP's coarser grid (PRECFOCK = Fast). "], "states": {"about": "All of these are r²SCAN+rVV10's, unless a key names another method. An atom's number is its place in the cell, and a bonded neighbour is any atom within about 1.3 times the sum of the covalent radii, which at a saddle can be a mere contact. Energies count from the surface before the step, with any arriving gas far away. An imaginary wavenumber is from DFT's curvature along a direction that the optimiser's model gave, so its size is roughly a lower limit. Stiff vibrations are the harmonic ones above 1300 cm⁻¹, of the atoms around the reacting bonds alone. A slab's gap and edges are those of the whole thin slab at its k-points, surface states and underside included, so they aren't the material's own. Where a molecule has no bound empty level, its LUMO is a state of its box. The dipole is the whole cell's, and is positive where its positive end is on top. Bader's charges are from VASP's smooth valence density, in basins that critic2 found, and in tests lay up to 0.23 e from those of our DFT code (about 6% of Si's, and 10% of H's). Bader's charges are left out where their basins were doubtful, and on a slab with covalent bonds between like atoms, where their signs can mislead. Hirshfeld's are on another scale, and are usually several times smaller. ", "in_order": [{"state": "the surface before the step", "is": "a minimum", "lengths_Å": {"Si84–N112": 1.71}, "stiff_vibrations_per_cm": [1560, 3466, 3613], "bonded_neighbours_Å": {"Si84": "O79 1.62, O88 1.62, O60 1.63, N112 1.71", "N112": "H120 1.01, H116 1.02, Si84 1.71"}, "bader_charges_e": {"Si84": 3.21, "N112": -1.68}, "hirshfeld_charges_e": {"Si84": 0.56, "N112": -0.3}, "gap_eV": {"r²SCAN+rVV10": 5.43, "HSE06-D3(BJ)": 6.01}, "band_edges_from_the_vacuum_eV": {"r²SCAN+rVV10": {"highest_filled": -5.93, "lowest_empty": -0.5}, "HSE06-D3(BJ)": {"highest_filled": -6.71, "lowest_empty": -0.71}}, "dipole_e_Å": 1.29}, {"state": "the arriving gas", "is": "a molecule of C₆H₇N", "lengths_Å": {"N121–H128": 1.01}, "stiff_vibrations_per_cm": [1361, 1371, 1644, 3534, 3636], "bonded_neighbours_Å": {"N121": "H129 1.01, H128 1.01, C122 1.39", "H128": "N121 1.01"}, "hirshfeld_charges_e": {"N121": -0.19, "H128": 0.12}, "homo_lumo_gap_eV": {"r²SCAN+rVV10": 4.28, "HSE06-D3(BJ)": 5.05}}, {"state": "the adsorbed complex", "is": "a minimum off the path, the lowest that was found with the gas whole, which may lie at another site", "energy_eV": -0.76, "lengths_Å": {"N121–H128": 1.01, "H129–O87": 2.16, "N121–H119": 2.34}, "stiff_vibrations_per_cm": [1364, 1384, 1560, 1652, 3453, 3466, 3554, 3604], "bonded_neighbours_Å": {"O87": "Si63 1.63, Si83 1.63", "H119": "N111 1.01", "N121": "H129 1.01, H128 1.01, C122 1.38", "H128": "N121 1.01", "H129": "N121 1.01"}, "hirshfeld_charges_e": {"O87": -0.29, "H119": 0.1, "N121": -0.18, "H128": 0.1, "H129": 0.1}, "gap_eV": {"r²SCAN+rVV10": 4.09, "HSE06-D3(BJ)": 4.51}, "dipole_e_Å": 0.9}, {"state": "the path's start", "is": "a minimum", "energy_eV": -0.67, "lengths_Å": {"H128–N112": 2.31, "Si84–N121": 3.59, "N121–H128": 1.02, "Si84–N112": 1.7}}, {"state": "saddle 1", "is": "a saddle", "energy_eV": 0.79, "lengths_Å": {"H128–N112": 1.13, "Si84–N121": 2.45, "N121–H128": 1.52, "Si84–N112": 1.81}, "angles_deg": {"N121–H128–N112": 135, "Si84–N112–H128": 92, "H128–N121–Si84": 61, "N112–Si84–N121": 68}, "imaginary_wavenumber_per_cm": 629, "stiff_vibrations_per_cm": [1366, 1404, 1504, 1673, 2107, 3161, 3323, 3450], "bonded_neighbours_Å": {"Si84": "O88 1.61, O79 1.61, O60 1.66, N112 1.81", "N112": "H120 1.03, H116 1.04, H128 1.13, Si84 1.81", "N121": "H129 1.02, C122 1.36", "H128": "N112 1.13"}, "hirshfeld_charges_e": {"Si84": 0.58, "N112": -0.18, "N121": -0.25, "H128": 0.09}, "gap_eV": {"r²SCAN+rVV10": 3.15, "HSE06-D3(BJ)": 3.44}, "dipole_e_Å": 0.72}, {"state": "intermediate 1", "is": "a minimum", "energy_eV": 0.11, "lengths_Å": {"H128–N112": 1.02, "Si84–N121": 1.85, "N121–H128": 2.4, "Si84–N112": 1.91}}, {"state": "intermediate 2", "is": "a minimum", "energy_eV": 0.21, "lengths_Å": {"H128–N112": 1.03, "Si84–N121": 1.78, "N121–H128": 2.56, "Si84–N112": 1.99}}, {"state": "saddle 2", "is": "a saddle", "energy_eV": 0.48, "lengths_Å": {"H128–N112": 1.01, "Si84–N121": 1.74, "N121–H128": 2.57, "Si84–N112": 2.69}, "angles_deg": {"N121–H128–N112": 81, "Si84–N112–H128": 100, "H128–N121–Si84": 87, "N112–Si84–N121": 68}, "stiff_vibrations_per_cm": [1365, 1432, 1597, 1682, 3429, 3547, 3561, 3591], "bonded_neighbours_Å": {"Si84": "O88 1.62, O79 1.63, O60 1.64, N121 1.74", "N112": "H120 1.01, H128 1.01, H116 1.02", "N121": "H129 1.01, C122 1.39, Si84 1.74", "H128": "N112 1.01"}, "hirshfeld_charges_e": {"Si84": 0.56, "N112": -0.25, "N121": -0.21, "H128": 0.09}, "gap_eV": {"r²SCAN+rVV10": 3.93, "HSE06-D3(BJ)": 4.28}, "dipole_e_Å": 1.0}, {"state": "the path's end", "is": "a minimum", "energy_eV": -0.7, "lengths_Å": {"H128–N112": 1.01, "Si84–N121": 1.71, "N121–H128": 4.95, "Si84–N112": 5.59}, "stiff_vibrations_per_cm": [1375, 1494, 1652, 1675, 3349, 3390, 3497, 3551], "bonded_neighbours_Å": {"Si84": "O79 1.61, O88 1.62, O60 1.62, N121 1.71", "N112": "H128 1.01, H116 1.02, H120 1.02", "N121": "H129 1.02, C122 1.39, Si84 1.71", "H128": "N112 1.01"}, "hirshfeld_charges_e": {"Si84": 0.56, "N112": -0.26, "N121": -0.22, "H128": 0.1}, "gap_eV": {"r²SCAN+rVV10": 4.13, "HSE06-D3(BJ)": 4.54}, "dipole_e_Å": 0.96}, {"state": "the surface after the step", "is": "a minimum", "lengths_Å": {"Si84–N121": 1.71}, "stiff_vibrations_per_cm": [1368, 1482, 3416], "bonded_neighbours_Å": {"Si84": "O79 1.62, O88 1.62, O60 1.62, N121 1.71", "N121": "H129 1.02, C122 1.39, Si84 1.71"}, "hirshfeld_charges_e": {"Si84": 0.57, "N121": -0.22}, "gap_eV": {"r²SCAN+rVV10": 4.14, "HSE06-D3(BJ)": 4.62}, "band_edges_from_the_vacuum_eV": {"r²SCAN+rVV10": {"highest_filled": -5.04, "lowest_empty": -0.91}, "HSE06-D3(BJ)": {"highest_filled": -5.49, "lowest_empty": -0.87}}, "dipole_e_Å": 0.92}, {"state": "the leaving gas", "is": "a molecule of NH₃", "lengths_Å": {"H128–N112": 1.01}, "stiff_vibrations_per_cm": [1665, 1666, 3453, 3574, 3577], "bonded_neighbours_Å": {"N112": "H116 1.01, H120 1.01, H128 1.01", "H128": "N112 1.01"}, "bader_charges_e": {"N112": -1.24, "H128": 0.42}, "hirshfeld_charges_e": {"N112": -0.3, "H128": 0.1}, "homo_lumo_gap_eV": {"r²SCAN+rVV10": 6.2, "HSE06-D3(BJ)": 6.76}}]}, "structures": {"about": "Positions in Å of the reacting groups and the atoms that hold them, with the vacuum along +z. The slab is periodic in its plane, so two bonded atoms may be printed a cell apart. The minima and saddles are r²SCAN+rVV10's.", "the path's start": "O60 -0.09 4.77 11.68; O79 -1.59 6.82 12.37; Si84 -0.30 5.93 12.80; O88 1.03 6.87 12.85; N112 -0.62 5.38 14.38; H116 -1.59 5.08 14.48; H120 -0.02 4.65 14.73; N121 -1.26 8.44 15.17; C122 -0.69 9.46 15.92; C123 -1.20 10.77 15.84; C124 -0.64 11.78 16.60; C125 0.42 11.54 17.46; C126 0.92 10.24 17.56; C127 0.37 9.21 16.80; H128 -0.77 7.55 15.16; H129 -1.54 8.72 14.24; H130 -2.02 10.97 15.16; H131 -1.04 12.79 16.51; H132 0.85 12.33 18.06; H133 1.74 10.02 18.24; H134 0.78 8.20 16.87", "saddle 1": "O60 -0.12 4.78 11.67; O79 -1.62 6.77 12.37; Si84 -0.31 5.94 12.83; O88 1.11 6.72 12.81; N112 -0.76 4.86 14.21; H116 -1.79 4.73 14.16; H120 -0.34 3.92 14.25; N121 -0.60 7.20 14.91; C122 0.21 8.07 15.59; C123 -0.29 9.24 16.22; C124 0.54 10.09 16.94; C125 1.90 9.83 17.06; C126 2.42 8.70 16.43; C127 1.60 7.84 15.71; H128 -0.60 5.68 14.97; H129 -1.56 7.54 14.91; H130 -1.35 9.47 16.13; H131 0.11 10.97 17.42; H132 2.55 10.49 17.63; H133 3.48 8.48 16.51; H134 2.02 6.96 15.22", "saddle 2": "O60 0.06 4.72 11.97; O79 -1.52 6.71 12.52; Si84 -0.16 5.96 13.01; O88 1.10 6.96 12.76; N112 -1.64 4.03 14.16; H116 -2.44 4.25 14.75; H120 -1.97 3.32 13.52; N121 0.03 5.95 14.74; C122 1.19 5.91 15.51; C123 1.10 6.12 16.90; C124 2.22 6.03 17.71; C125 3.47 5.74 17.18; C126 3.57 5.53 15.81; C127 2.45 5.61 14.98; H128 -0.92 3.57 14.71; H129 -0.80 5.80 15.28; H130 0.13 6.36 17.33; H131 2.11 6.21 18.78; H132 4.34 5.67 17.82; H133 4.53 5.27 15.36; H134 2.56 5.43 13.92", "the path's end": "O60 -0.07 4.77 11.68; O79 -1.59 6.79 12.36; Si84 -0.29 5.94 12.79; O88 1.02 6.89 12.86; N112 -3.38 2.14 15.48; H116 -4.05 1.61 14.93; H120 -2.46 1.87 15.14; N121 -0.66 5.31 14.33; C122 0.11 4.82 15.37; C123 -0.51 4.14 16.43; C124 0.24 3.63 17.48; C125 1.62 3.79 17.52; C126 2.24 4.47 16.47; C127 1.51 4.98 15.41; H128 -3.45 1.79 16.43; H129 -1.67 5.14 14.44; H130 -1.59 4.00 16.41; H131 -0.27 3.10 18.29; H132 2.20 3.39 18.34; H133 3.32 4.61 16.48; H134 2.01 5.50 14.60"}, "run_times": ["search for the step's paths with the learned potential PET-MAD and D3(BJ) (134 atoms): 4,457 s on 16 vCPUs (Intel Xeon).", "first guesses at the step's saddles with the learned potential PET-MAD and D3(BJ) (134 atoms): 627 s on 16 vCPUs (AMD EPYC).", "searches for saddles and their ends with a learned potential, and not DFT, 3 runs (134 atoms): 24 to 299 s each on one shared H100.", "relaxations with a learned potential, and not DFT, 2 runs (130 to 134 atoms): 45 to 61 s each on one shared H100.", "checks of the proposed structures with the learned potential PET-MAD and D3(BJ), 2 runs (134 atoms): 48 to 264 s each on 8 vCPUs (Intel Xeon).", "search for the lowest product with the learned potential PET-MAD and D3(BJ) (134 atoms): 741 s on 16 vCPUs (Intel Xeon).", "single points of a molecule or a capped cluster in HSE06-D3(BJ), ωB97M-V, r²SCAN+rVV10, in a triple-zeta basis, in PySCF, 3 runs (4 to 14 atoms): 13 to 64 s each on 8 vCPUs (AMD EPYC, Intel Xeon).", "single points of a molecule or a capped cluster in HSE06-D3(BJ), ωB97M-V, r²SCAN+rVV10, in a triple-zeta basis, in PySCF, 5 runs (20 to 24 atoms): 103 to 295 s each on 16 vCPUs (AMD EPYC, Intel Xeon)."]}